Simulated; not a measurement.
{"formula": "CsAsOF4", "space_group": "P2_1/c", "property": "relaxed structure and formation energy", "method": {"name": "r²SCAN", "program": "dft", "known_error": "On oxides and halides in our tests, it missed measured formation enthalpies by 0.07 eV per atom and volumes by 1% on average. Its competing phases and elements may have used any of our builds. Put on one zero, their energies agreed within 0.13 meV per atom in nine of ten, but about one magnetic run in fifty ended in another state."}, "notes": ["A learned potential took the relaxation's first steps, and DFT finished it. No distortion of lower symmetry was looked for, except any that an order of spins or orbitals brings, so the crystal may be unstable against one.", "The hull is built from a list of measured and predicted phases of these elements, in the same method. Most of those were relaxed by a learned potential and then loosely by DFT, which in a few left the potential's cell as it was.", "A label such as F1 counts that element's sites, in the structure's order.", "The formation energy is relative to bcc Cs, black As (not its usual form), O₂ molecules and F₂ molecules.", "Our list of phases has no other structure of this formula, so none was compared.", "The gap of a halide in r²SCAN is typically 25 to 35% too narrow, by our tests."], "structure": {"cell": {"a": 5.179, "b": 6.489, "c": 14.145, "beta": 96.16}, "sites": [["Cs", "4e", 0.0984, 0.1216, 0.1558], ["As", "4e", 0.4662, 0.609, 0.0779], ["O", "4e", 0.2968, 0.0869, 0.5053], ["F", "4e", 0.2238, 0.6168, 0.1563], ["F", "4e", 0.3009, 0.685, 0.5159], ["F", "4e", 0.3543, 0.2022, 0.854], ["F", "4e", 0.376, 0.5764, 0.8426]], "relaxed_in": "r²SCAN", "before_relaxation": {"source": "a calculated one from the Materials Project", "space_group": "P2_1/c", "cell": {"a": 5.123, "b": 6.48, "c": 14.136, "beta": 96.1}, "sites": [["Cs", "4e", 0.0999, 0.1201, 0.1564], ["As", "4e", 0.4678, 0.6088, 0.0783], ["O", "4e", 0.2939, 0.0866, 0.5057], ["F", "4e", 0.2241, 0.617, 0.1578], ["F", "4e", 0.3001, 0.6839, 0.5167], ["F", "4e", 0.3488, 0.2022, 0.8536], ["F", "4e", 0.3726, 0.5785, 0.8426]]}}, "values": {"formation_energy_eV_per_atom": -2.449, "energy_above_hull_meV_per_atom": 0, "cohesive_energy_eV_per_atom": 3.86, "band_gap_eV": 5.05, "gap_is_direct": false, "least_direct_gap_eV": 5.17, "density_g_per_cm3": 4.21, "volume_Å3_per_atom": 16.88, "magnetic_order": "none", "dimensions_of_bonding": 3, "is_polar": false, "nearest_neighbours_Å": {"As–F": 1.76, "As–O": 1.8, "Cs–F": 3.04}, "neighbours": {"Cs": "11 F at 3.04 to 3.54 Å and 1 O at 3.10 Å [distorted CsF₁₁O anticuboctahedron; 2 more F at 4.17 Å]", "As": "4 F (2 at 1.76, 1 at 1.77 and 1 at 1.78 Å) and 2 O at 1.80 Å [AsF₄O₂ octahedron, angles 84 to 94°]", "O": "2 As at 1.80 Å (96° apart) and 1 Cs at 3.10 Å", "F1, F3 and F4": "1 As at 1.76 to 1.78 Å and 3 Cs at 3.14 to 3.54 Å", "F2": "1 As at 1.77 Å and 2 Cs at 3.04 and 3.07 Å"}, "shortest_distances_of_other_pairs_Å": {"Cs–As": 3.91}, "lowest_mixture_of_other_formulas": [{"formula": "Cs2As2OF10", "space_group": "P2_1/m", "share_of_atoms": 0.857, "formation_energy_eV_per_atom": -2.562, "structure_is_from": "the Materials Project"}, {"formula": "CsAsO3", "space_group": "P2_1/c", "share_of_atoms": 0.143, "formation_energy_eV_per_atom": -1.674, "structure_is_by_analogy": true}], "energy_above_that_mixture_meV_per_atom": -14}, "notes_on_the_results": {"notes": ["Through its 2 O and 4 F, As shares an edge with 1 As. That count leaves out Cs.", "No moments survive from a start with parallel spins.", "The band gap is indirect, from the zone-boundary point k = (0.5, 0, 0) to Γ. The least direct gap lies at Γ. Here k is in the reciprocal axes of the conventional cell."]}, "run_times": {"relaxation_and_ground_state": ["r²SCAN single point, 2 runs (28 atoms): 13 s (80 k-points) and 16 s (24 k-points, spin-polarised) on 16 vCPUs (AMD EPYC).", "r²SCAN relaxation (28 atoms, 24 k-points, 6 steps): 17 s on 16 vCPUs (AMD EPYC).", "r²SCAN single point with band energies, 3 runs (28 atoms, 24 k-points): from 8 s (bands at 10 k-points) to 20 s (bands at 61 k-points) on 16 vCPUs (AMD EPYC), summing to 37 s.", "Together these used 22 vCPU-minutes."]}}